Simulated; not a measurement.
{"step": "SiCl2OC(CH3)(CHC(CH3)(O))* → acac* + SiCl2*", "abbreviations": {"acac": "acetylacetonate, C5H7O2"}, "face": "CoSi₂(110)", "about": "Part of a network of reactions for the thermal atomic layer deposition of CoSi2 on itself. The slab was cut from the crystal at rev-vdW-DF2's lattice (a = 5.349 Å), and is 7.6 Å thick, with its lowest 60% of atoms held and Co and Si outermost. In rev-vdW-DF2 its surface energy is 16% above that of the lowest face that was tried, (111), at chemical potentials midway between those of the film's equilibria with its two neighbouring solids. In rev-vdW-DF2's tests of this slab with Cl, CO and an adatom, a finer k-mesh than the energies' moved an energy of adsorption by up to 0.03 eV (1.8%), a wider cell (where the site was the same) by 0.02 eV (1.3%), and more held layers by 0.03 eV (1.8%), where the percentages are of those energies' mean size.", "method": "Plane-wave PAW DFT in our DFT code. rev-vdW-DF2 made the structures and vibrations, from starts that learned potentials proposed, and r²SCAN+rVV10, optB88-vdW and RPBE are single points on those structures. optB88-vdW is close kin to rev-vdW-DF2, so their agreement shows little, and RPBE has no dispersion, so it binds large fragments too weakly. A star marks what is adsorbed. Each fragment is alone in its cell on a clean face, where a film that grows is crowded and rough. Energies are electronic, with no zero-point energy unless they say so. The slab is Co40Si80, with its lowest 72 atoms held, in a cell of 1.62 nm² by 25 Å, with a dipole correction. Its k-mesh is 2×2 shifted for structures and 2×2 shifted for energies, which are extrapolated from a Gaussian smearing of 0.2 eV. Each energy had a search for lower electronic states. rev-vdW-DF2's also tested for a magnet, and the other methods have spin only where it found one. Wavenumbers are with the slab held still, so by the reduced mass the stretch of a bond to one of its atoms is too low, by up to about half where that atom is much the lighter. Reactants and products are each at their lowest found, and apart, from runs that aren't among those timed here. Atoms count as bonded within 1.22 times the sum of their covalent radii plus 0.1 Å, and hollows of different stacking aren't told apart.", "search": "The learned potential PET-MAD began 18 scans and 40 guesses with the bonds half made, and refined the lowest, which it also tried at 24 other places. Another learned potential climbed from 32 copies of the lowest tops. DFT tried 4 of the lowest paths, and a lower one may exist. Moves between sites and conformers are taken to be faster than the step. One calculator jumped between all these structures, which is the likely cause of any warning on its trajectory's energy.", "known_errors": ["Against 15 barriers of small molecules on Ru, Rh, Ir and NiAl, derived from measurements (three are those of functionals that match molecular beams, one of them RPBE), the mean absolute error was 0.41 eV (46% of the mean size) in rev-vdW-DF2, 0.50 (55%) in r²SCAN+rVV10, 0.35 (39%) in optB88-vdW and 0.16 (18%) in RPBE. On average rev-vdW-DF2 put the 7 from the gas 0.56 eV (77%) too low, the 5 splittings on the surface 0.29 eV (31%) too low and the 3 recombinations 0.28 eV (22%) too high. In rev-vdW-DF2, 29 differences between them of over 0.2 eV (0.87 on average) were 58% off, and 86% had the right sign. So rev-vdW-DF2 missed our pass mark (0.2 eV and 25%, with differences under 50% off and 85% right in sign). RPBE met it. Trends between faces are barely tested. No measured case had a halogen, a precursor or a large ligand, or was on Mo or a silicide.", "A random 162 steps were searched again on PET-MAD alone, about three times as hard and from another seed. In rev-vdW-DF2 its top was over 0.1 eV lower (about 14% of a typical barrier) in 24, and that much higher in 11. Only 10 of the lower ones were converged saddles that lead to the products, and those were at most 0.5 eV lower.", "As a test of the program alone, VASP made r²SCAN+rVV10 single points on the same structures for 1099 steps of smaller fragments without spin. Its barriers differed from our DFT code's by a mean 0.004 eV (0.6% of their mean size), and by at most 0.03."], "outcome": "The top is a saddle that was converged on DFT's forces, with a negative curvature along its mode. DFT relaxations from its two sides gave the structures before and after it. Those could stop at 0.05 eV/Å, so either may be a shelf and no true minimum.", "top_above_the_reactants_eV": {"rev-vdW-DF2": 0.47, "r²SCAN+rVV10": 0.54, "optB88-vdW": 0.46, "RPBE": 0.3, "range": "0.24 eV, 54% of their mean size (0.08 eV without RPBE)"}, "reaction_energy_eV": {"rev-vdW-DF2": 0.27, "r²SCAN+rVV10": 0.28, "optB88-vdW": 0.23, "RPBE": 0.01, "range": "0.27 eV, 137% of their mean size (0.05 eV without RPBE)", "signs": "too near zero to tell"}, "rates": {"about": "By transition-state theory, at kT/h over the highest in free energy of the top and the two sides, with no tunnelling, diffusion or count of equivalent paths. Where two fragments meet, a constant is per site, and is to be multiplied by both coverages. The adsorbate's atoms vibrate harmonically on a rigid slab, with imaginary modes and those under 50 cm⁻¹ raised to that, which understates the entropy of what is loosely bound.", "°C": [200, 300, 400], "forward": {"rev-vdW-DF2_zero_point_change_to_the_top_eV": -0.01, "rev-vdW-DF2_prefactor_over_the_top_at_300_°C_per_s": "5.2e+12", "log10_rate_constant_per_s": {"rev-vdW-DF2": [7.8, 8.7, 9.3], "r²SCAN+rVV10": [7.0, 8.1, 8.8], "optB88-vdW": [8.0, 8.8, 9.4], "RPBE": [9.6, 10.2, 10.6], "range": [2.6, 2.1, 1.8], "range_without_RPBE": [1.0, 0.7, 0.6]}}, "backward": {"rev-vdW-DF2_zero_point_change_to_the_top_eV": -0.02, "rev-vdW-DF2_prefactor_over_the_top_at_300_°C_per_s": "1.3e+12", "log10_rate_constant_per_s": {"rev-vdW-DF2": [10.1, 10.4, 10.7], "r²SCAN+rVV10": [9.4, 9.9, 10.2], "optB88-vdW": [9.9, 10.3, 10.6], "RPBE": [9.1, 9.7, 10.0], "range": [1.0, 0.7, 0.7], "range_without_RPBE": [0.7, 0.5, 0.5]}}}, "in_rev-vdW-DF2": {"apart": {"SiCl2OC(CH3)(CHC(CH3)(O))*": "C to 1 Co (×2); O to 1 Si (×2); C to 1 Si; Si to 1 Co and 1 Si", "acac*": "C to 1 Si; O to 1 Si (×2); C to 1 Co (×2)", "SiCl2*": "Si to 1 Co and 1 Si"}, "along_the_path": {"before": {"eV_against_the_top_on_the_structures_mesh": -0.47, "parting_O14–Si15_Å": 1.8, "bonded": "C to 1 Co (×2); O to 1 Si (×2); C to 1 Si; Si to 1 Co and 1 Si"}, "top": {"eV_against_the_top_on_the_structures_mesh": 0.0, "parting_O14–Si15_Å": 3.19, "bonded": "C to 1 Co (×2); O to 1 Si (×2); C to 1 Si; Si to 1 Co and 1 Si"}, "after": {"eV_against_the_top_on_the_structures_mesh": -0.03, "parting_O14–Si15_Å": 3.67, "bonded": "C to 1 Co (×2); O to 1 Si (×2); C to 1 Si; Si to 1 Co and 1 Si"}}, "at_the_top": {"bonds_to_the_slab_Å": {"C5–Co(s)": [2.11], "O6–Si(s)": [1.72], "C7–Co(s)": [2.14], "C9–Si(s)": [1.92], "O14–Si(s)": [1.71], "Si15–Co(s)": [2.12], "Si15–Si(s)": [2.88]}, "own_bonds_Å": {"C1–C5": 1.5, "C5–O6": 1.42, "C5–C7": 1.42, "C7–C9": 1.52, "C9–C10": 1.52, "C9–O14": 1.45, "Si15–Cl16": 2.08, "Si15–Cl17": 2.08}, "bader_charge_e": -2.09, "bader_charges_e": {"C1": 0.04, "C5": 0.38, "O6": -1.29, "C7": -0.13, "C9": -0.11, "C10": 0.02, "O14": -1.29, "Si15": 1.59, "Cl16": -0.73, "Cl17": -0.73}, "work_function_eV": {"clean": 5.1, "with_it": 4.91}, "d_band_centre_of_the_bonded_atoms_when_clean_eV": -1.15, "largest_move_of_a_slab_atom_Å": 0.3, "wavenumbers_cm-1": "14i 29 38 116 125 127 139 159 171 175 183 224 250 254 258 295 319 369 416 455 484 505 536 588 603 646 793 812 868 904 986 1008 1024 1070 1111 1130 1213 1345 1354 1382 1415 1423 1428 1438 2920 2923 2988 2998 3012 3028 3036", "structure_Å": "C1 0.00 0.00 3.01; H2 0.37 0.39 3.97; H3 0.69 -0.79 2.68; H4 -1.00 -0.43 3.16; C5 -0.03 1.14 2.02; O6 1.27 1.58 1.71; C7 -1.17 1.99 1.94; H8 -2.06 1.64 2.49; C9 -1.15 3.48 1.64; C10 -0.37 4.29 2.67; H11 0.66 3.91 2.76; H12 -0.34 5.35 2.37; H13 -0.87 4.21 3.65; O14 -2.49 4.01 1.54; Si15 -5.63 4.20 2.11; Cl16 -5.88 2.61 3.41; Cl17 -5.91 5.83 3.37; Co(s) -0.91 0.90 0.11; Si(s) 1.35 1.87 0.02; Si(s) -0.55 3.35 -0.17; Si(s) -2.99 4.82 0.12; Co(s) -5.23 4.22 0.03; Si(s) -7.41 3.39 0.01"}}, "notes": ["Whatever has over nine atoms other than H is in a wider cell than the rest. Each energy is taken against its own cell's clean slab."], "run_times": ["a search for a fragment's poses with the learned potential PET-MAD (137 atoms): 2,009 s on 16 vCPUs (AMD EPYC).", "a search for a step's saddles with the learned potential PET-MAD (137 atoms): 2,492 s on 16 vCPUs (Intel Xeon).", "rev-vdW-DF2 search for a saddle and its ends in our DFT code, with the learned potential PET-MAD choosing the steps, 2 runs (137 atoms): 818 to 6,488 s each on 16 vCPUs (Intel Xeon).", "rev-vdW-DF2 relaxation of a slab in our DFT code (120 atoms): 55 s on 16 vCPUs (AMD EPYC).", "rev-vdW-DF2 single point on a slab in our DFT code, with a search for lower electronic states, 3 runs (120 to 137 atoms): 35 to 587 s each on 16 vCPUs (AMD EPYC, Intel Xeon).", "r²SCAN+rVV10 single point on a slab in our DFT code, with a search for lower electronic states, 2 runs (120 to 137 atoms): 268 to 339 s each on 16 vCPUs (Intel Xeon).", "optB88-vdW single point on a slab in our DFT code, with a search for lower electronic states, 2 runs (120 to 137 atoms): 44 to 112 s each on 16 vCPUs (AMD EPYC, Intel Xeon).", "RPBE single point on a slab in our DFT code, with a search for lower electronic states, 2 runs (120 to 137 atoms): 39 to 92 s each on 16 vCPUs (AMD EPYC, Intel Xeon).", "searches for saddles and their ends with a learned potential, and not DFT (137 atoms): 30 s on one shared H100.", "rev-vdW-DF2 force constants of an adsorbate by finite differences in our DFT code, 3 runs (137 atoms): 803 to 1,215 s each on 16 vCPUs (AMD EPYC, Intel Xeon)."]}